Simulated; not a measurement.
{"formula": "Ag2SnTe3", "space_group": "Cmc2_1", "property": "spin–orbit splittings at the band edges", "method": {"name": "r²SCAN with spin–orbit coupling", "program": "dft", "known_error": "In our tests on 11 semiconductors with no atom heavier than tellurium, r²SCAN's split-off energies were typically 5% under the measured ones (in Carrier and Wei, arXiv:cond-mat/0403409), while its gaps are usually too narrow, and its spin splittings have had only one test against measurement (Sakano et al., arXiv:1205.3005)."}, "notes": ["The bands, and so the gap, were made self-consistent with spin–orbit coupling, with no atom moved.", "Coordinates of k are in the reciprocal axes of the conventional cell.", "The remaining notes are on the crystal's structure and ground state.", "The ground state's two gaps alone don't show whether spin–orbit coupling has inverted the bands.", "r²SCAN+rVV10 puts Cu's and Ag's filled d levels too high, so such a compound's gap is typically 0.6 to 1.1 eV too narrow, and can close.", "With spin–orbit coupling a gap in r²SCAN+rVV10 is usually too narrow, unless the bands are inverted, so it needn't be nearer the real one than the gap without."], "caution": "Some of these results are doubtful; see the notes after them.", "structure": {"cell": {"a": 13.549, "b": 7.816, "c": 7.472}, "sites": [["Ag", "8b", 0.1654, 0.1611, 0], ["Sn", "4a", 0, 0.3297, 0.4764], ["Te", "4a", 0, 0.3265, 0.8597], ["Te", "8b", 0.1693, 0.17, 0.369]], "relaxed_in": "r²SCAN+rVV10", "starting_structure": "a calculated one from the Open Quantum Materials Database"}, "values": {"r²SCAN_gap_without_the_coupling_eV": 0.26, "r²SCAN_gap_with_the_coupling_eV": 0.08, "valence_top_at": "near k = (0.02, 0.02, 0)", "conduction_bottom_at": "near k = (0.02, 0, 0)", "valence_spin_splitting_meV": 80, "valence_spin_splitting_coefficient_α_eV_Å": 2.8, "conduction_spin_splitting_meV": 31, "conduction_spin_splitting_coefficient_α_eV_Å": 1.6}, "measured": ["Measured on Ag2SnTe3 (phase not stated): band gap 0.08 eV (electrical).", "Measured on Ag2SnTe3 (phase not stated): band gap 0.08 eV (thermal gap, transport)."], "ground_state": {"method": "r²SCAN+rVV10", "program": "dft", "energy_above_hull_meV_per_atom": 48, "magnetic_order": "none"}, "notes_on_the_results": {"notes": ["In so narrow a gap the coupling may have inverted the bands, which this calculation doesn't check.", "r²SCAN's gap with the coupling, 0.08 eV, is well under HSE06's with spin–orbit coupling, 0.37, which can make the spin splittings many times too large.", "Without the coupling, the valence edge at Γ has three levels within 162 meV. With it, the second pair of levels there lies 94 meV lower than the first, and the third 624 meV lower. The closest fit to one threefold level has a split-off energy of 565 meV. That doesn't count as a value, since the coupling may have carried them past the other edge.", "Without the coupling, the conduction edge isn't a threefold level that lies clear of the other bands, so it gets no split-off energy.", "Spins at the valence edge: the band's two branches lie 80 meV apart. The edge lies 0.019 Å⁻¹ from Γ, where time reversal makes them meet, and 29 meV higher than the band there. Near Γ they part by 2αk, with a linear coefficient α of 2.84 eV Å along [0 1 0], 1.35 along [1 0 0], and next to nothing at right angles to both. The spins keep mostly to one axis, along [1 0 0]. Their component along it makes up 96% of their squared length, with each direction of k weighted by its splitting squared. But the spin–orbit field that splits the branches keeps less to one axis than the spins do, since they follow it more fully along some axes than along others. The field's share, which is the largest α² over the sum of α² along α's three principal axes, is 82%, and counts as the overall share. Rashba's pattern makes up 69% of the spins' squared length, with the same weights.", "Spins at the conduction edge: the band's two branches lie 31 meV apart. The edge lies 0.010 Å⁻¹ from Γ, where time reversal makes them meet, and 10 meV lower than the band there. Near Γ they part by 2αk, with a linear coefficient α of 1.63 eV Å along [1 0 0], 1.20 along [0 1 0], and next to nothing at right angles to both. The spins circle round the point at right angles to k, in Rashba's pattern. Their component along any one axis makes up at most 61% of their squared length, with each direction of k weighted by its splitting squared. Rashba's pattern makes up 99% of the spins' squared length, with the same weights.", "The remaining notes are on the crystal's structure and ground state.", "Another structure of this formula, one built by analogy in space group Cc, lies 9 meV per atom below the crystal."]}, "run_times": {"this_property": ["r²SCAN single point, 2 runs (12 atoms): 14 s (3×3×3 k-mesh) and 23 s (90 k-points) on 4 vCPUs (AMD EPYC).", "r²SCAN single point with band energies (12 atoms, 72 k-points, bands at 76 k-points): 23 s on 16 vCPUs (AMD EPYC).", "r²SCAN single point with band energies, 2 runs (12 atoms, 72 k-points, bands at 4 k-points): 22 to 23 s each on 4 vCPUs (AMD EPYC).", "r²SCAN+SOC single point with band energies (12 atoms, 36 k-points, with a search for the band edges over many further k-points): 1.9 min on 16 vCPUs (AMD EPYC).", "Together these used 42 vCPU-minutes."]}}